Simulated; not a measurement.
{"conductor": "Ti (hcp)", "space_group": "P6_3/mmc (194)", "shape": "a free-standing (10-11) film with both faces ending in Ti that, as cut, lies 0.37 Å above the next layer", "atoms_in_the_bare_cut's_repeat": "Ti26", "nominal_thickness_nm_at_r²SCAN's_lattice": 2.9, "series": ["The (10-11) films of Ti (hcp) with both faces ending in Ti that, as cut, lies 0.37 Å above the next layer", "Conductors' bare films of about 3 nm in thickness"], "about": "The ballistic conductance counts the channels that are open along the current, with the atoms at rest. It's the most that this perfect periodic structure could pass, with ideal contacts, and isn't a resistivity: a real line conducts far less once it's longer than a mean free path, and roughness can scatter its surface's states most.", "method": "Plane-wave PAW DFT in VASP, in r²SCAN, PBEsol and RPBE, at 450 eV, with the datasets Ti_pv, about 15 Å of vacuum and no dipole correction. The structure is r²SCAN's, and in PBEsol and RPBE it's scaled evenly to that method's own bulk volume, without being relaxed again. The self-consistent run, which gives the work function, has a Gaussian smearing of 0.06 eV, and k-points that span 60 Å or more. In its fixed potential we took the bands and their slopes at 160 k-points in r²SCAN. Our own script then continued each level linearly across its cell of that mesh, found the chemical potential at 300 K, and averaged the number of open channels over the electrons' energies. The bulk's values are calculated likewise, along the same direction. The nominal thickness is that of a layer that holds the conductor's atoms at the bulk's mean volume for an atom. The excess energy is at 0 K, over as much of the bulk crystal as its atoms make. 1 fΩ m² is 10⁻¹⁵ Ω m², and one quantum is 77.5 µS.", "structure_found_by": "It's a flat cut through the crystal. It keeps r²SCAN's bulk lattice along its plane, in the shortest repeat. PBEsol relaxed all its atoms, both as cut and from a shaken start with no symmetry. The shaken one ended no lower, to within 8 meV, so r²SCAN then relaxed the other. Longer repeats and other packings weren't searched, so it needn't be the lowest form, and a real film might reconstruct or break up. r²SCAN's relaxation has 0.1 eV of smearing, and k-points that span 40 Å or more. With those it also tried a start with parallel moments and one with mixed signs. The cell is 0.189 eV lower with moments, so it was relaxed again with them, and the other methods start from those. Each method's final run also started from larger moments, whose state is taken, with no further relaxation, if it's over 3 meV lower. Another magnetic order may be lower still.", "tests": "Our sums gave free electrons' exact conductance within 1% in one, two and three dimensions, but they can miscount at a node or a small gap, usually upwards, unless the mesh there is very fine. Several metals' bulk conductances are within about 1% of those that a second code, our DFT code, gave by another method, and CoSi's and CuAl2's within 3%. A finer mesh moved most tested bulks' by at most about 1%. In seven films, of Cu, Ru, Mo, NiAl, MoP, CoSi and NbAs, a cutoff of 600 eV, 5 Å more vacuum, denser k-points or a finer mesh for the bands moved r²SCAN's conductance by at most 1.1%, its excess energy by 0.4% and its work function by 0.03 eV (0.7%). ", "lab_check": "The conductance hasn't been checked against measurements. The work functions missed our check, on 24 clean faces of ten elements, in films of 1.5 nm or more, against Derry, Kern and Worth's recommended values (as arXiv:1902.07811 quotes them). On average r²SCAN's were 0.28 eV (5.9%) off, PBEsol's 0.20 eV (4.2%) and RPBE's 0.41 eV (8.7%), mostly too low, where our mark was 5%. Their changes between faces were 38 to 43% off, against a mark of 35%, though about 89% had the right sign.", "doubts": ["Some of these results are doubtful; see the notes after them."], "results": {"r²SCAN": {"ballistic_conductance_along": {"[1-210]": {"in_quanta_of_2e2_over_h_per_nm_of_width": 19.8, "per_area_of_the_cross_section_per_fOhm_m2": 0.529, "the_bulk's_per_fOhm_m2": 0.612, "over_the_bulk's": 0.864, "quanta_with_the_chemical_potential_shifted_by_eV": {"-0.2": 21.3, "-0.1": 20.1, "+0.1": 22.0, "+0.2": 25.9}, "percent_in_the_up_spin": 48, "conductivity_over_the_bulk's_if_all_states_had_one_lifetime": 0.794}, "[11-2-3]": {"in_quanta_of_2e2_over_h_per_nm_of_width": 16.1, "per_area_of_the_cross_section_per_fOhm_m2": 0.43, "the_bulk's_per_fOhm_m2": 0.668, "over_the_bulk's": 0.643, "quanta_with_the_chemical_potential_shifted_by_eV": {"-0.2": 15.6, "-0.1": 15.3, "+0.1": 18.7, "+0.2": 20.8}, "percent_in_the_up_spin": 47, "conductivity_over_the_bulk's_if_all_states_had_one_lifetime": 0.492}}, "density_of_states_at_the_chemical_potential_per_eV_and_atom_of_the_conductor": 0.704, "the_bulk's_density_of_states": 0.801, "work_function_eV": 4.0, "excess_energy_eV_per_atom": 0.146, "excess_energy_per_nominal_surface_J_m2": 1.96, "moments_in_the_atoms'_spheres_muB": {"least": -0.14, "most": 1.12, "sum": 3.1}}, "PBEsol": {"lengths_scaled_by": 0.9885, "ballistic_conductance_along": {"[1-210]": {"in_quanta_of_2e2_over_h_per_nm_of_width": 21.9, "per_area_of_the_cross_section_per_fOhm_m2": 0.594, "the_bulk's_per_fOhm_m2": 0.653, "over_the_bulk's": 0.91, "quanta_with_the_chemical_potential_shifted_by_eV": {"-0.2": 20.2, "-0.1": 19.8, "+0.1": 23.2, "+0.2": 28.7}, "percent_in_the_up_spin": 50, "conductivity_over_the_bulk's_if_all_states_had_one_lifetime": 0.663}, "[11-2-3]": {"in_quanta_of_2e2_over_h_per_nm_of_width": 16.6, "per_area_of_the_cross_section_per_fOhm_m2": 0.449, "the_bulk's_per_fOhm_m2": 0.713, "over_the_bulk's": 0.629, "quanta_with_the_chemical_potential_shifted_by_eV": {"-0.2": 13.8, "-0.1": 14.8, "+0.1": 17.5, "+0.2": 18.5}, "percent_in_the_up_spin": 47, "conductivity_over_the_bulk's_if_all_states_had_one_lifetime": 0.363}}, "density_of_states_at_the_chemical_potential_per_eV_and_atom_of_the_conductor": 1.16, "the_bulk's_density_of_states": 0.924, "work_function_eV": 4.19, "excess_energy_eV_per_atom": 0.154, "excess_energy_per_nominal_surface_J_m2": 2.12, "moments_in_the_atoms'_spheres_muB": {"least": -0.02, "most": 0.39, "sum": 1.04}}, "RPBE": {"lengths_scaled_by": 1.0106, "ballistic_conductance_along": {"[1-210]": {"in_quanta_of_2e2_over_h_per_nm_of_width": 20.7, "per_area_of_the_cross_section_per_fOhm_m2": 0.548, "the_bulk's_per_fOhm_m2": 0.62, "over_the_bulk's": 0.884, "quanta_with_the_chemical_potential_shifted_by_eV": {"-0.2": 20.1, "-0.1": 21.2, "+0.1": 23.4, "+0.2": 27.5}, "percent_in_the_up_spin": 49, "conductivity_over_the_bulk's_if_all_states_had_one_lifetime": 0.745}, "[11-2-3]": {"in_quanta_of_2e2_over_h_per_nm_of_width": 16.1, "per_area_of_the_cross_section_per_fOhm_m2": 0.426, "the_bulk's_per_fOhm_m2": 0.67, "over_the_bulk's": 0.636, "quanta_with_the_chemical_potential_shifted_by_eV": {"-0.2": 13.4, "-0.1": 15.0, "+0.1": 19.0, "+0.2": 18.9}, "percent_in_the_up_spin": 48, "conductivity_over_the_bulk's_if_all_states_had_one_lifetime": 0.431}}, "density_of_states_at_the_chemical_potential_per_eV_and_atom_of_the_conductor": 0.974, "the_bulk's_density_of_states": 0.956, "work_function_eV": 3.91, "excess_energy_eV_per_atom": 0.134, "excess_energy_per_nominal_surface_J_m2": 1.76, "moments_in_the_atoms'_spheres_muB": {"least": -0.05, "most": 0.92, "sum": 2.62}}}, "agreement_on_the_conductance_per_area": {"[1-210]": {"range_across_methods_as_percent_of_their_mean": 12, "it_is": "below the bulk's in every method"}, "[11-2-3]": {"range_across_methods_as_percent_of_their_mean": 5, "it_is": "below the bulk's in every method"}}, "inside_the_film": {"about": "In r²SCAN. The shares of the conductance along [1-210] weigh each state by its projections on the atoms' spheres, which favour d orbitals.", "layers": 26, "spacings_of_the_top_layers_in_the_bulk_and_here_A": [[0.372, 0.396], [1.858, 1.73], [0.372, 0.334]], "percent_of_the_conductance_by_layer_from_the_top": [["Ti", 3.2], ["Ti", 4.1], ["Ti", 3.0], ["Ti", 3.1], ["Ti", 3.8], ["Ti", 3.9], ["Ti", 4.0], ["Ti", 4.0], ["Ti", 4.2], ["Ti", 4.1], ["Ti", 4.1], ["Ti", 4.1], ["Ti", 4.3], ["Ti", 4.2], ["Ti", 4.1], ["Ti", 4.1], ["Ti", 4.1], ["Ti", 4.2], ["Ti", 4.0], ["Ti", 4.0], ["Ti", 3.9], ["Ti", 3.8], ["Ti", 3.1], ["Ti", 3.0], ["Ti", 4.1], ["Ti", 3.1]]}, "structure_in_r²SCAN": {"repeat_A": [[2.9357, 0.0, 0.0], [1.4679, 5.2894, 0.0]], "currents'_directions": {"[1-210]": [1.0, 0.0, 0.0], "[11-2-3]": [0.267, -0.964, 0.0]}, "atoms_A": [["Ti", 2.936, 2.16, 7.583], ["Ti", 4.404, 4.687, 7.978], ["Ti", 4.404, 1.065, 9.708], ["Ti", 2.936, 3.509, 10.042], ["Ti", 4.404, 5.09, 11.943], ["Ti", 4.404, 2.25, 12.316], ["Ti", 2.936, 3.882, 14.175], ["Ti", 2.936, 1.03, 14.545], ["Ti", 4.404, 2.659, 16.406], ["Ti", 2.936, 5.098, 16.775], ["Ti", 2.936, 1.433, 18.635], ["Ti", 4.404, 3.874, 19.007], ["Ti", 2.936, 5.5, 20.864], ["Ti", 2.936, 2.653, 21.236], ["Ti", 4.404, 4.279, 23.093], ["Ti", 4.404, 1.431, 23.465], ["Ti", 2.936, 3.055, 25.325], ["Ti", 4.404, 5.494, 25.694], ["Ti", 4.404, 1.834, 27.555], ["Ti", 2.936, 4.271, 27.925], ["Ti", 2.936, 0.614, 29.784], ["Ti", 4.404, 3.063, 30.157], ["Ti", 2.936, 4.644, 32.058], ["Ti", 2.936, 1.799, 32.392], ["Ti", 4.404, 3.466, 34.122], ["Ti", 1.468, 0.703, 34.517]], "their_moments_muB": [1.12, 0.47, -0.14, 0.0, 0.04, 0.04, 0.01, 0.0, 0.0, 0.0, 0.0, 0.0, 0.0, 0.0, 0.0, 0.0, 0.0, 0.0, 0.0, 0.01, 0.04, 0.04, 0.0, -0.14, 0.47, 1.12]}, "notes_on_the_results": {"doubts": ["It has moments in r²SCAN, unlike the bulk in these runs. r²SCAN tends to overestimate a metal's moments, so they may be too large or spurious.", "The methods differ by over half on the largest moment, which is part of their spread."]}, "run_times": ["r²SCAN relaxation of a bulk crystal, in VASP, 2 runs (2 atoms): 20 to 37 s each on 16 vCPUs (Intel Xeon).", "r²SCAN bands of a bulk crystal, in VASP (2 atoms): 178 s on 16 vCPUs (AMD EPYC).", "PBEsol relaxation of a bulk crystal, in VASP, 2 runs (2 atoms): 11 to 24 s each on 16 vCPUs (AMD EPYC, Intel Xeon).", "PBEsol bands of a bulk crystal, in VASP (2 atoms): 70 s on 16 vCPUs (AMD EPYC).", "RPBE relaxation of a bulk crystal, in VASP, 2 runs (2 atoms): 8 to 22 s each on 16 vCPUs (AMD EPYC, Intel Xeon).", "RPBE bands of a bulk crystal, in VASP (2 atoms): 111 s on 16 vCPUs (Intel Xeon).", "PBEsol relaxation of a film, in VASP, 2 runs (26 atoms): 5,839 to 6,011 s each on 32 vCPUs (AMD EPYC, Intel Xeon).", "r²SCAN relaxation of a film, in VASP, 2 runs (26 atoms): 7,266 to 29,018 s each on 32 vCPUs (AMD EPYC, Intel Xeon).", "r²SCAN single point of a film, in VASP, 3 runs (26 atoms): 3,227 to 9,592 s each on 32 vCPUs (AMD EPYC, Intel Xeon).", "r²SCAN bands of a film, in VASP (26 atoms): 8,121 s on 32 vCPUs (AMD EPYC).", "r²SCAN single point of a bulk crystal, in VASP (2 atoms): 299 s on 16 vCPUs (Intel Xeon).", "PBEsol bands of a film, in VASP (26 atoms): 4,656 s on 32 vCPUs (AMD EPYC).", "PBEsol single point of a film, in VASP (26 atoms): 2,468 s on 32 vCPUs (AMD EPYC).", "PBEsol single point of a bulk crystal, in VASP (2 atoms): 304 s on 16 vCPUs (AMD EPYC).", "RPBE bands of a film, in VASP (26 atoms): 5,667 s on 32 vCPUs (AMD EPYC).", "RPBE single point of a film, in VASP (26 atoms): 1,810 s on 32 vCPUs (AMD EPYC).", "RPBE single point of a bulk crystal, in VASP (2 atoms): 224 s on 16 vCPUs (AMD EPYC)."]}